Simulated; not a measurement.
{"formula": "CoNi4Zn3", "space_group": "P4/mmm", "property": "magnetic ground state among collinear orders", "method": {"name": "r²SCAN", "program": "dft", "known_error": "On metals of V to Ni other than oxides and halides in our tests, it told rightly whether a magnet has a net moment or is an antiferromagnet in 82 of 96, made strong magnets' net moments 14% too large on average, and gave moments to 13 of 22 that have no magnetic order. Its competing phases and elements may have used any of our builds. Put on one zero, their energies agreed within 0.13 meV per atom in nine of ten, but about one magnetic run in fifty ended in another state."}, "notes": ["The moments are spins alone, and a site's is that within a sphere whose radius is about 0.4 of its atom's shortest bond.", "A label such as Ni1 counts that element's sites, in the structure's order.", "r²SCAN puts the magnetic metals Cr, Fe and Co too low in energy beside many of their compounds, so one that has been made can seem unstable, most of all where that element is among its competing phases.", "Plain r²SCAN's moments in the antiferromagnetic metals that we tested were about right where the measured ones are large, but 1 to 2 μB too high where those are about 2 μB or less. Plain r²SCAN also gives moments, small or large, to many metals that have no magnetic order."], "caution": "Some of these results are doubtful; see the notes after them.", "values": {"magnetic_order": "antiferromagnetic", "kind_of_order_is_decided_in_this_method": false, "net_moment_μB_per_formula_unit": 0.0, "site_moments_μB": {"Co": [2.1, -2.1], "Ni1": [0.56, -0.56], "Ni2": [0.05, -0.05]}, "list_of_orders": [{"order": "parallel spins", "energy_meV_per_magnetic_atom": 0}, {"order": "the ground state's order (spins opposed in none of the Co–Co pairs at 2.60 Å, none at 3.68 Å and all at 13.44 Å)", "energy_meV_per_magnetic_atom": 1.9}, {"order": "spins opposed in 1/4 of the Co–Co pairs at 2.60 Å, half at 3.68 Å and all at 13.44 Å", "energy_meV_per_magnetic_atom": 54}, {"order": "spins opposed in half of the Co–Co pairs at 2.60 Å, all at 3.68 Å and all at 13.44 Å", "energy_meV_per_magnetic_atom": 78}, {"order": "spins opposed in all of the Co–Co pairs at 2.60 Å, none at 3.68 Å and all at 13.44 Å", "energy_meV_per_magnetic_atom": 111}]}, "structure": {"cell": {"a": 2.603, "c": 13.41}, "sites": [["Co", "1a", 0, 0, 0], ["Ni", "2h", 0.5, 0.5, 0.1196], ["Ni", "2h", 0.5, 0.5, 0.3746], ["Zn", "1b", 0, 0, 0.5], ["Zn", "2g", 0, 0, 0.2488]], "relaxed_in": "r²SCAN", "starting_structure": "a calculated one from the Alexandria database"}, "ground_state": {"method": "r²SCAN", "program": "dft", "energy_above_hull_meV_per_atom": 33}, "notes_on_the_results": {"notes": ["By their coarse meshes of k-points, the list's energies can be several meV off.", "The magnetic order is undecided, since the lowest states are too close to rank with confidence. One of them has a net moment of 2.9 μB per formula unit, and the values are for another. Spins are parallel out to 10.04 Å, and opposed in all of the Ni1–Ni1 pairs at 10.20 Å and in none of the Co–Co pairs at 10.41 Å. The spins form (001) layers 1.6 to 10.2 Å apart, three up and three down.", "This is the lowest state found from ten collinear starts. The list's distances and energies, per magnetic atom, are from rougher runs with fewer k-points, on the structure relaxed from parallel spins. With the two compared states relaxed and with the full k-points, this state lies 0.5 meV per magnetic atom below parallel spins. The list leaves out further states, from +78 up. The atoms that count as magnetic here are all of the Co and half of the Ni."]}}